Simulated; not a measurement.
{"formula": "MnSe2", "space_group": "Pa-3", "property": "relaxed structure and ground state", "method": {"name": "PBE", "program": "VASP 6.6.1", "in_general": "The crystal is relaxed with density functional theory in VASP, a plane-wave PAW code, using PBE, a GGA functional, with spin. DFT starts from a learned potential's guess (PET-MAD or PET-OMat) where that lies near the starting structure, and from the starting structure too where the guess goes far. A few collinear magnetic orders are tried wherever a moment survives, and the relaxation keeps the starting symmetry unless such an order lowers it. All this is at 0 K, for perfectly ordered crystals, without zero-point energy, spin–orbit coupling, a Hubbard U or long-range dispersion forces. VASP gives the energies, forces and stresses, and our own optimiser moves the atoms and the cell, with the stress corrected for the finite cutoff.", "caveats": ["The ground state's runs didn't search the filling of the open d or f shell, so a state of lower energy, perhaps with a gap, may have been missed."]}, "values": {"volume_Å3_per_atom": 18.07, "density_g_per_cm3": 6.52, "formation_energy_eV_per_atom": -0.296, "band_gap_eV": 0.0, "magnetic_order": "antiferromagnetic", "net_spin_moment_μB_per_formula_unit": 0.0, "largest_atomic_spin_moment_μB": 2.48}, "structure": {"cell": {"a": 6.008}, "sites": [["Mn", "4a", 0, 0, 0], ["Se", "8c", 0.3686, 0.3686, 0.3686]], "relaxed_in": "PBE", "starting_structure": "a measured one from the Crystallography Open Database", "before_relaxation": {"space_group": "Pa-3", "cell": {"a": 6.417}, "sites": [["Mn", "4a", 0, 0, 0], ["Se", "8c", 0.393, 0.393, 0.393]]}}, "measured": ["Measured at an unlisted temperature: a = 6.417 Å (Elliott, Journal of the American Chemical Society, 1937; COD 1010097). Cells that old were often given in kX units, and so may be 0.2% too short. The relaxed volume is 17.9% smaller. In the measured cell, the relaxed fractional coordinates put every atom within 0.28 Å of its measured place. One Se atom's nearest neighbours in the measured crystal include Se at 2.38 Å, and in the relaxed one those two lie 2.73 Å apart."], "notes_on_the_results": {"notes": ["Relaxed MnSe₂: space group Pa-3, 12 atoms in the primitive cell, 18.07 Å³ per atom, 6.52 g/cm³", "Neighbours: Mn has 6 Se at 2.48 Å [MnSe₆ octahedron, angles 84 to 96°]. Se has 3 Mn at 2.48 Å and 1 Se at 2.74 Å.", "DFT ends in this structure both from the starting structure and from a learned potential's guess.", "Formation energy: −0.296 eV per atom, from α-Mn (space group I-43m, taken as ferrimagnetic, unlike the real metal) and trigonal Se (space group P3_121).", "Magnetism: antiferromagnetic, with no net moment. Spins are opposed in 2/3 of the Mn–Mn pairs at 4.25 Å and in 1/3 at 6.01 Å. The moments within atomic spheres, whose radii are about 0.4 of each atom's shortest bond and so grow with it, are Mn ±2.48 μB.", "This is the lowest state found from 18 collinear starts. On one structure close to the final one, rougher runs with fewer k-points give the states these energies in meV per Mn, by the share of Mn–Mn pairs that are opposed: this order (2/3 at 4.25 Å and 1/3 at 6.01 Å), −91; 2/3 at 4.25 Å and none at 6.01 Å, −84; half at 4.25 Å and all at 6.01 Å, −46; 1/3 at 4.25 Å and 1/3 at 6.01 Å, −6.3; parallel, 0. With each relaxed and with the full k-points, this state lies 21 meV per Mn below parallel spins.", "This order strains the crystal by up to 0.3% and shifts atoms by up to 0.01 Å, which is averaged out in the structure above.", "Band gap (PBE): none, so it is a metal. The density of states at the Fermi level, averaged over about 0.1 eV, is 0.62 per eV per atom."]}, "run_times": {"this_calculation": ["VASP, PBE single point, 28 runs (12 atoms): from 18 s (108 k-points, light settings) to 4.3 min (250 k-points, spin-polarised) on 16 vCPUs, summing to 39 min.", "VASP, PBE single point, 21 runs (24 atoms, spin-polarised): from 2.1 min (4×4×4 k-mesh, light settings) to 8.7 min (128 k-points) on 32 vCPUs, summing to 78 min.", "The learned potential PET-OMat, finite-difference Hessian to precondition DFT's relaxation, 9 runs: from 7 s (12 atoms) to 12 s (24 atoms) on 4 vCPUs (AMD EPYC), summing to 86 s.", "VASP, PBE relaxation, 7 runs (12 atoms, spin-polarised): from 3.0 min (5×5×5 k-mesh, 3 steps) to 15 min (5×5×5 k-mesh, 8 steps) on 16 vCPUs, summing to 51 min.", "VASP, PBE relaxation, 2 runs (24 atoms, 48 k-points, spin-polarised, 5 steps): 12 to 19 min each on 32 vCPUs.", "VASP, PBE single point with band energies (24 atoms, 128 k-points, bands at 84 k-points, spin-polarised): 14 min on 32 vCPUs (Intel Xeon).", "Together these used 89 vCPU-hours."]}}